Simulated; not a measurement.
{"material": "amorphous Sc₀.₇Ca₀.₃O₁.₃₅ on Si", "family": "amorphous insulators on silicon, germanium and other cubic channels", "design": {"channel": "Si", "host": "Sc", "guest": "Ca", "share": 0.3, "nitrogen": 0}, "what": "band alignment of amorphous Sc₀.₇Ca₀.₃O₁.₃₅ and Si(001), as the mean of 10 stacks", "method": "A stack is periodic, with two abrupt interfaces on Si(001), and has no native oxide, interlayer or hydrogen. No fixed charge is added. The insulator has just enough extra anions to take the electrons of the faces' cut bonds. The insulator was melted and quenched between the faces by the learned potential PET-MAD, with every mass set to 25 u, under restraints that keep the channel whole, its back bonds free of anions, the anions apart and the film unpolarised. Then r²SCAN relaxed it for up to about eight steps at one k-point, with the channel's inner planes held, and lined up the two sides by the potentials at their atoms. The insulator's edges are medians over 6 cells of the glass alone, which PET-MAD quenched and r²SCAN relaxed. They are from PBE0 with 1/ε∞ of exact exchange, in one snapshot of PET-MAD's zero-point and 300 K vibrations. The channel's edges are HSE06's at r²SCAN's lattice, with the valence edge raised as spin–orbit coupling raises r²SCAN's. The code is our DFT code, but for the channel's lattice and spin–orbit shift and the glass's ε∞, which are VASP's. VASP is version 6.6.1, in our patched build r9 for the channel, and our patched build r10 for the permittivity. Stacks and cells of the glass are tested by their structures, with limits of our own, and those that fail are left out of the means. A stack fails if no chain of bonds leads through its insulator, if it holds a molecule of N₂, or if it partly crystallised. A cell of the glass fails for either of the last two reasons, and also counts as partly crystallised if neighbouring cations' bond-order vectors q₆ overlap by over 0.5 on average. One with a bond between two anions is also run in r²SCAN on 2×2×2 k-points, and fails unless it has a gap of at least 0.5 eV there. Any that fail several tests are counted under only one. The method's own check against measurements was made without these tests. In 1 of the 6 cells of the glass that count, the relaxation stopped with a force of over 0.1 eV/Å left. The largest is 0.12 eV/Å. PET-MAD gives forces in two ways, as the gradient of its energy and by a quicker direct prediction, which needn't agree with it. The glass alone was quenched with the gradient. The stacks, and the glasses in the method's own check against measurements, were quenched with the direct forces. On average, the middles of the stacks' films are 92% as dense as the glass. The optical permittivity is from r²SCAN in VASP.", "check_against_measurements": {"summary": "This method failed its check, against internal photoemission from one group on 12 channels and photoemission from seven groups on silicon. Between channels, a change in the insulator's conduction edge over the channel's valence edge was 0.68 eV off (root mean square), where 0.5 was allowed and predicting no change gives 0.70. A change of insulator was 0.69 eV off for electrons, against 0.64, and 0.87 for holes, against 0.92. Without silica, both were about twice as far off as predicting no change. Against internal photoemission, the conduction edges of insulators other than silica lay 0.5 eV too low on silicon, on average, and 0.5 eV too high on germanium. Barriers for holes were 0.7 eV too high on average, and Al₂O₃'s and HfO₂'s on silicon 0.9 to 2.3 eV too high. Nine of the alloy channels weren't compared, SiGe among them. The channel's gap, which the barrier for electrons subtracts, is unchecked, as are the density, the permittivity and the bonds.", "properties": {}}, "caveats": ["The potential feels no long-range field, and it sets where the ions near the interface end up, and so the interface's dipole. Melting eight pairs again in r²SCAN moved their mean barriers by up to 0.7 eV, and the standard errors leave that out.", "A stack has a gap if r²SCAN gives it over 0.3 eV at its one k-point. The others are averaged in, and the mean is unsound if they are the majority.", "By our own rule, a cell is partly crystallised if its cations' strongest Bragg peak is over half a perfect crystal's. Glassy ones have 0.15 to 0.4 of it, and some lie between.", "The hybrid's gaps of these glasses can miss those of real films by about 2 eV either way. Silica's is 9.9 eV against a measured 8.9 (Afanas'ev and Stesmans, 2000)."], "against_photoemission": "This very pair wasn't compared. In the check's Sc₂O₃ on Si, the insulator's conduction edge over the channel's valence edge is 0.33 eV below one group's measured value, and the barrier for holes is 0.51 eV above what follows from that group's gap of the insulator. This design may miss by another amount.", "percent_of_stacks_with_a_gap": 100.0, "channel_gap_ev": 1.117, "values": {"electron_barrier_ev": 1.978, "hole_barrier_ev": 2.919, "insulator_gap_ev": 6.015, "density_g_cm3": 3.4, "optical_permittivity": 3.815}, "standard_errors_of_sampling": {"electron_barrier_ev": 0.095, "hole_barrier_ev": 0.075, "insulator_gap_ev": 0.063, "density_g_cm3": 0.024, "optical_permittivity": 0.027}, "standard_deviation_between_stacks_ev": 0.219, "with_the_glass_edges_from": {"r2scan": {"electron_barrier_ev": 1.266, "hole_barrier_ev": 1.866}, "hse06": {"electron_barrier_ev": 1.661, "hole_barrier_ev": 2.553}, "dielectric_dependent_pbe0_at_rest": {"electron_barrier_ev": 2.061, "hole_barrier_ev": 3.007}}, "tests_of_the_structures": {"stacks": {"calculated": 10, "passed": 10}, "cells_of_the_glass": {"calculated": 6, "passed": 6}}, "definitions": "The barrier for holes is the channel's valence edge less the insulator's, and that for electrons is the insulator's conduction edge less the channel's. By our own rule, the glass's valence edge passes over one filled level for every 20 anions, which in oxides usually puts it 0.2 to 0.7 eV under the highest, and with nitrogen can put it further. Its conduction edge passes over up to as many empty levels that are spread over fewer than ten atoms.", "run_times": ["r²SCAN and HSE06 on the channel's crystal in our DFT code (8 atoms): 26 s on 16 vCPUs (Intel Xeon).", "melt and quench of the insulator on the channel with PET-MAD, 10 runs (224 atoms): 465 to 1,278 s each on 16 vCPUs (AMD EPYC, Intel Xeon).", "r²SCAN relaxation of the stack in our DFT code, 10 runs (224 atoms): 118 to 238 s each on 16 vCPUs (AMD EPYC, Intel Xeon).", "melt, quench and vibrations of the glass with PET-MAD, on its energy's gradient, 6 runs (108 atoms): 5,181 to 5,277 s each on 4 vCPUs (AMD EPYC).", "r²SCAN relaxation of the glass in our DFT code, 6 runs (108 atoms): 144 to 1,000 s each on 16 vCPUs (AMD EPYC, Intel Xeon).", "levels of the glass in our DFT code, once with HSE06 and twice with dielectric-dependent PBE0, 6 runs (108 atoms): 288 to 733 s each on 16 vCPUs (AMD EPYC, Intel Xeon)."]}